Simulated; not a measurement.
{"formula": "MgSnSiO5", "space_group": "C2/c", "property": "orbital make-up of the electronic states", "method": {"name": "r²SCAN, with Löwdin's projections of the states", "program": "our DFT code", "known_error": "In our tests on 61 crystals, our DFT code and VASP agreed within 0.05 eV on a centre and 1 point on a share nine times in ten, but another choice of orbitals often changes a share by 10 to 60% of itself, and typically moves a centre by 0.1 eV, or by 0.3 for an early metal's d and 0.7 for a metal's p."}, "notes": ["Our DFT code projects the states on free atoms' orbitals, made orthogonal by Löwdin's method, and our own script averages over energy, so counts and shares are approximate.", "A shell's centre is the mean energy of the middle 80% of its filled states, over all its element's atoms, and its marks are the means around their 10% and 90% points. Its count includes its share of the bonds, so a formally empty shell has one too.", "What a shell has below the lowest energy that is counted, as in the 2s bands of N, O and F, is left out, so its count can be short.", "Energies are from the valence-band top, and states are counted down to −12 eV, or −17 for Sn 5s. A shell may have gaps between its marks, so its centre is a mean and needn't be a level. Weight in a distant band can pull a mark far out, and the centre too.", "The shares of the highest filled and the lowest empty state are means over any states that are degenerate with them. Those within 0.3 eV can differ, since a flatter band nearby can outweigh that state.", "These states are calculated without spin–orbit coupling, which would split Sn 5p.", "The remaining notes are on the crystal's structure and ground state.", "The gap in r²SCAN is typically 20 to 30% too narrow, by our tests."], "caution": "Some of these results are doubtful; see the notes after them.", "structure": {"cell": {"a": 6.547, "b": 8.45, "c": 7.184, "beta": 113.54}, "sites": [["Mg", "4e", 0, 0.3377, 0.25], ["Sn", "4a", 0, 0, 0], ["Si", "4e", 0, 0.6755, 0.25], ["O", "4e", 0, 0.1038, 0.25], ["O", "8f", 0.1272, 0.2118, 0.6455], ["O", "8f", 0.1662, 0.4491, 0.9145]], "relaxed_in": "r²SCAN", "starting_structure": "a calculated one from the Alexandria database"}, "values": {"filled_shells": {"Sn 5s": {"electrons_per_atom": 0.6, "centre_eV": -6.94, "lower_mark_eV": -9.2, "upper_mark_eV": -4.0}, "Sn 5p": {"electrons_per_atom": 0.9, "centre_eV": -4.35, "lower_mark_eV": -6.4, "upper_mark_eV": -2.1}, "Si 3p": {"electrons_per_atom": 0.9, "centre_eV": -4.34, "lower_mark_eV": -5.9, "upper_mark_eV": -2.4}, "O 2p": {"electrons_per_atom": 5.2, "centre_eV": -2.65, "lower_mark_eV": -5.7, "upper_mark_eV": -0.7}}, "shares_within_0.3_eV_of_the_valence_band_top_percent": {"O 2p": 97, "Sn 5p": 1, "the rest": 2}, "shares_within_0.3_eV_of_the_conduction_band_bottom_percent": {"Sn 5s": 27, "O 2p": 10, "Sn 5p": 1, "the rest": 63}, "shares_of_the_highest_filled_state_percent": {"O 2p": 98, "the rest": 2}, "shares_of_the_lowest_empty_state_percent": {"Sn 5s": 26, "O 2p": 7, "the rest": 67}}, "ground_state": {"method": "r²SCAN", "program": "our DFT code", "energy_above_hull_meV_per_atom": 89, "magnetic_order": "none"}, "notes_on_the_results": {"notes": ["The rest of the states lies in shells that aren't named, such as most elements' outer s, or in no orbital, as between the atoms. At the conduction-band bottom it is so large that the named shells are a poor description. Most metals' empty p shells aren't projected on, so their neighbours' counts and shares take in part of that weight."]}, "run_times": {"this_property": ["Our DFT code, r²SCAN single point with density of states (16 atoms, 100 k-points, 1,296-point k-mesh for the density of states): 25 s on 16 vCPUs (AMD EPYC)."]}}